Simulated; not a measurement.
{"formula": "K4GdNp3O12", "space_group": "C2/m", "property": "magnetic ground state among collinear orders", "method": {"name": "r²SCAN+U (U = 1 eV on Np)", "program": "dft", "known_error": "Our tests don't give its error for the magnetic order of a compound of Np or Pu, and it can choose the wrong order, or give one to a crystal that really has none."}, "notes": ["The moments are spins alone, and a site's is that within a sphere whose radius is about 0.4 of its atom's shortest bond.", "A label such as Np2 counts that element's sites, in the structure's order.", "The values with spin–orbit coupling rest on a further run, with no atom moved and the spins started along c. All the others leave it out. A small change in an actinide's spin doesn't show that the coupling matters little.", "One compound that might be among its lowest competing phases, GdNp₅O₁₂ (structure by analogy, space group C2/m, with 18 atoms in its primitive cell), went uncalculated, so the energy above the hull may be too low.", "The moments on neptunium are the spins alone, without the orbital moment, which opposes the spin and is usually as large or larger. The real moments on neptunium, and their order, may be quite different, or they may vanish.", "With spin–orbit coupling a gap in r²SCAN+U is usually too narrow, so it needn't be nearer the real one than the gap without.", "With a U, an order of the f orbitals can distort a crystal far more than it really does."], "caution": "Some of these results are doubtful; see the notes after them.", "values": {"magnetic_order": "ferrimagnetic", "kind_of_order_is_decided_in_this_method": false, "net_moment_μB_per_formula_unit": 9.0, "magnetisation_T": 0.33, "site_moments_μB": {"Gd": 6.84, "Np2": 1.71, "Np1": -1.01, "Np3": 1.05, "O2": -0.05, "O3": -0.09, "O1": 0.04, "O5": -0.06}, "with_spin_orbit": {"sizes_of_spin_moments_μB": {"Gd": 6.81, "Np": {"from": 0.93, "to": 1.61}}, "net_spin_moment_μB_per_formula_unit": 8.87}, "without_it_on_the_same_k_points": {"sizes_of_spin_moments_μB": {"Gd": 6.84, "Np": {"from": 1.01, "to": 1.71}}, "net_spin_moment_μB_per_formula_unit": 9.0}, "list_of_orders": [{"order": "spins opposed in all of the Np1–Np3 pairs at 4.28 Å, none of the Np1–Np2 pairs at 4.29 Å, none of the Np2–Np3 pairs at 4.29 Å and none of the Gd–Np2 pairs at 4.28 Å", "energy_meV_per_magnetic_atom": -3.6}, {"order": "spins opposed in all of the Np1–Np3 pairs at 4.28 Å, half of the Np1–Np2 pairs at 4.29 Å, half of the Np2–Np3 pairs at 4.29 Å and none of the Gd–Np2 pairs at 4.28 Å", "energy_meV_per_magnetic_atom": -3.6}, {"order": "spins opposed in all of the Np1–Np3 pairs at 4.28 Å, none of the Np1–Np2 pairs at 4.29 Å, none of the Np2–Np3 pairs at 4.29 Å and all of the Gd–Np2 pairs at 4.28 Å", "energy_meV_per_magnetic_atom": -3.5}, {"order": "the ground state's order (spins opposed in all of the Np1–Np3 pairs at 4.28 Å, all of the Np1–Np2 pairs at 4.29 Å, none of the Np2–Np3 pairs at 4.29 Å and none of the Gd–Np2 pairs at 4.28 Å)", "energy_meV_per_magnetic_atom": -3.2}, {"order": "spins opposed in all of the Np1–Np3 pairs at 4.28 Å, all of the Np1–Np2 pairs at 4.29 Å, all of the Np2–Np3 pairs at 4.29 Å and none of the Gd–Np2 pairs at 4.28 Å", "energy_meV_per_magnetic_atom": -2.7}, {"order": "parallel spins", "energy_meV_per_magnetic_atom": 0}, {"order": "Gd opposed to Np (spins opposed in none of the Np1–Np3 pairs at 4.28 Å, none of the Np1–Np2 pairs at 4.29 Å, none of the Np2–Np3 pairs at 4.29 Å and all of the Gd–Np2 pairs at 4.28 Å)", "energy_meV_per_magnetic_atom": 0.3}]}, "structure": {"cell": {"a": 12.087, "b": 8.583, "c": 8.553, "beta": 134.83}, "sites": [["K", "4e", 0.25, 0.25, 0], ["K", "4f", 0.25, 0.25, 0.5], ["Gd", "2a", 0, 0, 0], ["Np", "2b", 0, 0.5, 0], ["Np", "2c", 0, 0, 0.5], ["Np", "2d", 0, 0.5, 0.5], ["O", "4g", 0, 0.2665, 0], ["O", "4h", 0, 0.2611, 0.5], ["O", "4i", 0.0028, 0, 0.2715], ["O", "4i", 0.2589, 0, 0.7659], ["O", "4i", 0.2661, 0, 0.2619], ["O", "4i", 0.4941, 0, 0.7453]], "relaxed_in": "r²SCAN+U (U = 1 eV on Np)", "starting_structure": "a guess, made by putting other elements into another crystal's structure, and relaxing or resizing it with learned potentials"}, "ground_state": {"method": "r²SCAN+U", "program": "dft", "energy_above_hull_meV_per_atom": 1}, "notes_on_the_results": {"notes": ["By their coarse meshes of k-points, the list's energies can be several meV off.", "The crystal's relaxation began in space group Im-3m with 20 atoms in the primitive cell, and didn't keep that symmetry.", "The magnetic order is undecided, since the lowest states are too close to rank with confidence. One of them has opposed spins and no net moment, and the values are for another. Np spins are opposed in all of the Np1–Np3 pairs at 4.28 Å and in all of the Np1–Np2 pairs at 4.29 Å. The pairs of Np spins that O bridges at over 140° are Np–O–Np at 4.28 Å (177 to 180°), 2/3 opposed.", "No state is clearly lower than this one, of those found from 32 collinear starts. The list's distances and energies, per Gd or Np atom, are from rougher runs with fewer k-points, on the structure relaxed from parallel spins. With the two compared states relaxed and with the full k-points, this state lies 3.7 meV per Gd or Np atom below parallel spins. The order that is lowest in the list has no final run to set against this one, so the pattern of the opposed spins is in doubt. The list leaves out further states, from −3.4 up.", "The electrons with a U may settle in several states, and this is the lowest that a search found in this cell. The orbitals with a U have less symmetry than the starting structure, and the atoms were free to follow. A run that starts from free atoms' orbitals, with high parallel spins, ends instead in a metal. That lies 9 meV per atom above the lowest state that a search of the orbitals finds, with both on a starting guess that a learned potential had relaxed and DFT hadn't."]}}